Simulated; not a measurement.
{"property": "adsorption energy", "adsorbate": "MoCl5", "adsorbate_name": "molybdenum pentachloride", "adsorbate_formula": "Cl5Mo", "surface": "bare NiAl(110)", "series": ["Adsorption of compounds of Mo on bare NiAl(110), changing the ligands", "Adsorption of the compounds MCl5 on bare NiAl(110), changing the central atom M", "Adsorption of MoCl5 on bare silicides and aluminides, changing the compound"], "definition": "The energy of the slab with one adsorbate, less those of the relaxed clean slab and the free adsorbate, so that a negative one means binding. It has no zero-point, thermal or spin–orbit term.", "method": "Plane-wave PAW DFT, with a dipole correction and Gaussian smearing of 0.2 eV, extrapolated to none. r²SCAN+rVV10 relaxed the slabs at a cutoff of 570 eV with a shifted 2×2 mesh, and their energies are single points with a Γ-centred 3×3 mesh. rev-vdW-DF2 and vdW-DF2 each relaxed the lowest structure and its references again, with no search of its own (so a looser form may be lower in it) and with the slab scaled to its own lattice, at 510 eV (570 for vdW-DF2). The free adsorbate is in a box, at Γ with 0.01 eV of smearing. The DFT code's cutoffs are the middle of a smooth edge, and its single points have its search for lower electronic states. Its runs with the adsorbate are spin-polarised, with a free moment.", "slab": "The slab was cut from the bulk crystal, with 4 atomic layers. The lowest 2 are held at the bulk's places. Its cell has 32 Ni and 32 Al, and one adsorbate on one side, which is 1.08 per nm².", "search": "The learned potential PET-MAD with D3 and another learned potential proposed poses from 208 starts and 48 further moves. DFT took a few steps in 10 trials, and went on to relax 2. The search was for the whole molecule, and didn't look for its reactions, whose products may lie much lower. Starts were put in contact, so a barrier may lie between the gas and a structure here.", "known_errors": "Against 16 measured energies of NH₃ and small organic molecules on Cu, Ag, Au and Pt, r²SCAN+rVV10 failed our check. It missed them by 0.22 eV on average (31% of their mean), always binding too strongly, and changes between like cases by 0.22 eV (42%). The other methods' errors in the energies were 11% in rev-vdW-DF2, 34% in vdW-DF2 and 55% in RPBE (4 cases). None of those adsorbates had Cl or Mo. Against the RPA on its own structures, on Cu, Ru, Mo and TiN, r²SCAN+rVV10 bound molecules more strongly by 0.42 eV on average (44%, in 38 cases), and atoms and radicals by 0.45 eV (12%, in 17). rev-vdW-DF2 did so by 21% and 13%. In 70 random cases, two searches that were at least as thorough as this one differed by over 0.05 eV in five (by up to 1.2 eV, or about 50%), and in a sixth only one of them found a minimum with the molecule whole. So a lower structure is missed in a few per cent or more. In 25 cases, 1.3 to 2 times the area moved the energy by 0.02 eV on average (1%), and 0.19 at most. On ten metallic faces two more held layers moved CO's and O's energies by 0.06 eV on average (2%), and by 0.13 at most.", "adsorption_energy_eV": {"r²SCAN+rVV10": -3.66, "rev-vdW-DF2": -3.15, "vdW-DF2": -2.5}, "agreement": "The 3 functionals agree on the sign. They span 1.16 eV, or 32% of r²SCAN+rVV10's value.", "log10_of_the_desorption_rate_per_s": {"about": "Only an estimate, which takes the binding energy for the barrier. Its prefactor of 1e16 per second is assumed, and could be off by two or three powers of ten. Each 0.1 eV of error in the energy is about another, and r²SCAN+rVV10 mostly binds too strongly, so the true rate is probably higher, and may lie outside the range. A reaction may come first.", "150 °C": {"r²SCAN+rVV10": -28, "range_over_the_functionals": [-28, -14]}, "300 °C": {"r²SCAN+rVV10": -16, "range_over_the_functionals": [-16, -6]}}, "in_r²SCAN+rVV10": {"geometry": {"about": "A bond here is a distance within 0.4 Å of the sum of two covalent radii, or 0.3 Å with H.", "binding": "Its Mo is bonded to 1 Ni of the surface; 4 of its Cl are each bonded to 1 Al of the surface.", "bonds_to_the_surface": {"adsorbate Mo (which had bonds to 5 Cl) to surface Ni": {"ang": [2.61], "bond_index_ICOBI": [0.29]}, "adsorbate Cl (which had bonds to 1 Mo) to surface Al": {"ang": [2.3, 2.3, 2.3, 2.3], "bond_index_ICOBI": [0.55, 0.55, 0.55, 0.55]}}, "height_of_its_lowest_Mo_over_the_outermost_Al_and_Ni_ang": 2.44, "its_most_changed_bonds_free_and_adsorbed_ang": {"Mo–Cl": [[2.222, 2.488], [2.235, 2.488], [2.306, 2.487], [2.307, 2.487]]}, "largest_move_in_the_slab_but_for_H_ang": {"Al": 0.16}, "shortest_distance_to_its_periodic_images_ang": 5.02}, "parts_of_the_energy_eV": {"straining_the_slab": 0.39, "straining_the_adsorbate": 2.26, "between_its_periodic_images_without_the_slab": -0.01, "joining_the_two_in_those_shapes": -6.3}, "rVV10's_term_within_the_whole_eV": -0.65, "bader_charges_e": {"net_on_the_adsorbate's_atoms": -1.92, "at_its_closest_bonds_before_and_after": {"adsorbate Mo (which had bonds to 5 Cl)": [2.08, 1.52], "surface Ni": [-1.81, -2.16], "adsorbate Cl (which had bonds to 1 Mo)": [-0.46, -0.73], "surface Al": [1.51, 1.84]}}, "dipole_of_the_free_adsorbate_debye": 0.6, "work_function_clean_and_covered_eV": [4.87, 6.06], "d_band_centre_of_the_clean_site_from_the_fermi_level_eV": {"Ni": -1.65}, "moments_muB": {"free_adsorbate": 1.0, "clean_slab": 0.0, "slab_with_the_adsorbate": 2.63, "of_which_on_the_adsorbate_by_hirshfeld": 2.52}, "vibrations": {"about": "Harmonic and unscaled. The slab is fixed but for atoms bonded to the adsorbate (unless 6.5 or more times as heavy as their partner), so some modes are partly the slab's. The zero-point change is with all of it fixed. The adsorbed list has only modes with over 12% of their kinetic energy on the adsorbate, so it may lack the Mo–Ni and Al–Cl stretching against the surface, in which mostly the slab's lighter atom moves. Modes against the surface are rough, and those under 100 cm⁻¹ aren't listed.", "free_per_cm": [442, 415, 394, 383, 321, 184, 177, 175, 147, 123], "adsorbed_per_cm": [361, 347, 343, 341, 335, 244, 240, 237, 229, 178, 166, 149, 142, 135, 134, 117, 113], "change_of_zero_point_energy_on_adsorption_eV": 0.01}, "structure": {"about": "In Å, from the slab's nearest atom, with z along the outward normal.", "cell_ang": [[11.43, 0.0, 0.0], [-5.715, 8.082, 0.0], [0.0, 0.0, 27.0]], "adsorbate": ["Mo 1.43 2.01 2.19", "Cl 3.16 0.23 2.26", "Cl -0.27 0.20 2.27", "Cl 3.13 3.83 2.27", "Cl -0.30 3.79 2.26", "Cl 1.43 2.01 4.53"], "nearest_atoms_of_the_slab": ["Al 0.00 0.00 0.00", "Al 2.86 4.02 0.00", "Al 0.00 4.02 0.00", "Al 2.86 0.00 0.00", "Ni 1.43 2.01 -0.42", "Ni -1.50 2.01 -0.41", "Ni 4.37 2.02 -0.41", "Al -2.90 4.05 -0.19", "Al 5.76 -0.03 -0.19", "Al 5.76 4.05 -0.19", "Al -2.90 -0.03 -0.19", "Ni 4.29 6.05 -0.41", "Ni -1.43 6.05 -0.41", "Ni 1.43 -2.01 -0.41", "Ni 1.43 6.03 -0.41"]}}, "as_the_other_functionals_relaxed_it": {"rev-vdW-DF2": {"lattice_longer_by_percent": 0.8, "bond_from_its_Mo_to_Ni_ang": 2.53}, "vdW-DF2": {"lattice_longer_by_percent": 2.8, "bond_from_its_Mo_to_Ni_ang": 2.77}}, "orbital_levels_from_the_vacuum_eV": {"about": "An empty level within 1.2 eV of the vacuum is left out.", "r²SCAN+rVV10": {"free_adsorbate": {"highest_filled": -6.44, "lowest_empty": -5.95}}}, "runs_below": "They are those on the slab with its adsorbate, and any that ran out of memory. The references' had like inputs, and are left out with their warnings. The first steps were stopped after six on purpose, which the DFT code can call a failure.", "run_times": ["relaxations with a learned potential, and not DFT (70 atoms): 15 s on one shared H100.", "search for poses with the learned potential PET-MAD-S 1.6.0 and D3 (70 atoms): 556 s on 16 vCPUs (AMD EPYC).", "r²SCAN+rVV10 first steps from several poses in the DFT code, 3 runs (70 atoms): 424 to 1,894 s each on 8 vCPUs (AMD EPYC, Intel Xeon).", "r²SCAN+rVV10 relaxation (70 atoms): 303 s on 8 vCPUs (AMD EPYC).", "r²SCAN+rVV10 forces at displaced structures, for vibrations, in the DFT code (70 atoms): 6,395 s on 8 vCPUs (AMD EPYC).", "r²SCAN+rVV10 single point (70 atoms): 675 s on 16 vCPUs (Intel Xeon).", "rev-vdW-DF2 relaxation (70 atoms): 113 s on 8 vCPUs (AMD EPYC).", "rev-vdW-DF2 single point (70 atoms): 431 s on 16 vCPUs (Intel Xeon).", "vdW-DF2 relaxation (70 atoms): 331 s on 8 vCPUs (Intel Xeon).", "vdW-DF2 single point (70 atoms): 372 s on 16 vCPUs (Intel Xeon)."]}